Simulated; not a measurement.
{"step": "AlI3* → AlI2* + I*", "covered_by": "Co*, 16 in the cell, or 17.6 a nm²", "face": "CoAl(110)", "about": "Part of a network of reactions for the thermal atomic layer deposition of CoAl on itself. The slab was cut from the crystal at rev-vdW-DF2's lattice (a = 2.839 Å), and is 6.2 Å thick, with its lowest 50% of atoms held and Al and Co outermost. It's the face that NiAl and RhAl have lowest in rev-vdW-DF2, and its surface energy is 5% above that of CoAl's own lowest, (210), at the middle of the film's range of chemical potentials. In rev-vdW-DF2's tests of this slab with Cl, CO and an adatom, a finer k-mesh than the energies' moved an energy of adsorption by up to 0.02 eV (0.8%), a wider cell (where the site was the same) by 0.006 eV (0.3%), and more held layers by 0.04 eV (1.9%), where the percentages are of those energies' mean size. The clean slab has no moment in rev-vdW-DF2, but r²SCAN+rVV10 has a magnetic state that is 41 meV an atom lower, which isn't used.", "method": "Plane-wave PAW DFT in our DFT code. rev-vdW-DF2 made the structures and vibrations, from starts that learned potentials proposed, and r²SCAN+rVV10, optB88-vdW and RPBE are single points on those structures. optB88-vdW is close kin to rev-vdW-DF2, so their agreement shows little. RPBE has no dispersion, so it binds large fragments too weakly, to the slab and to each other. A star marks what is adsorbed. Energies are electronic, with no zero-point energy unless they say so. PET-MAD ran with D3 dispersion. The slab is Al32Co32, with its lowest 32 atoms held, in a cell of 0.91 nm² by 25 Å, with a dipole correction. Its k-mesh is 2×2 shifted for structures and 3×3 shifted for energies, which are extrapolated from a Gaussian smearing of 0.2 eV. Each energy had a search for lower electronic states. rev-vdW-DF2's also tested for a magnet, and the other methods have spin only where it found one. In a bond or a structure the slab's atoms are marked (s) and the layer's (l), and z is from the slab's highest atom under the layer alone. Atoms count as bonded within 1.22 times the sum of their covalent radii plus 0.1 Å, and hollows of different stacking aren't told apart. Wavenumbers are with the slab held still, so by the reduced mass the stretch of a bond to one of its atoms is too low, by up to about half where that atom is much the lighter. The layer is held still too, so the stretch of a heavy atom's bond to one of its light atoms can be several times too low. The layer serves as the surface. Its atoms stay near their places in the lowest arrangement found in which all touch the slab, and none of the slab's moves by over about 1.8 Å. Each energy is taken against that layer alone. Whatever the equation names is added to the whole layer. Whether such a layer would form, or last at a process's temperature, isn't tested here. Each reactant and product is at its lowest found, in a cell of its own with the whole layer.", "the_layer_alone_in_rev-vdW-DF2": {"copies_by_their_bonds": {"Co to 2 Al and 2 Co": 16}, "contacts_of_bonding_length_between_copies": {"Co–Co": 32}}, "search": "The learned potential PET-MAD began 18 scans and 40 guesses with the bonds half made, and refined the lowest. DFT tried 3 of its lowest paths, and a lower one may exist. Moves between sites are taken to be faster than the step.", "known_errors": ["Against 15 barriers of small molecules on Ru, Rh, Ir and NiAl, derived from measurements (three are those of functionals that match molecular beams, one of them RPBE), the mean absolute error was 0.41 eV (46% of the mean size) in rev-vdW-DF2, 0.50 (55%) in r²SCAN+rVV10, 0.35 (39%) in optB88-vdW and 0.16 (18%) in RPBE. On average rev-vdW-DF2 put the 7 from the gas 0.56 eV (77%) too low, the 5 splittings on the surface 0.29 eV (31%) too low and the 3 recombinations 0.28 eV (22%) too high. In rev-vdW-DF2, 29 differences between them of over 0.2 eV (0.87 on average) were 58% off, and 86% had the right sign. So rev-vdW-DF2 missed our pass mark (0.2 eV and 25%, with differences under 50% off and 85% right in sign). RPBE met it. Trends between faces are barely tested. No measured case had a halogen, a precursor or a large ligand, or was on Mo or a silicide.", "In all 26 whole reactions that were checked against tabulated enthalpies (of metal halides, carbonyls and RuO₄), all four methods put the way from the gaseous precursor to the film too far uphill, by a mean 1.6 to 1.9 eV a molecule (47% to 57% of the mean size). Their spread doesn't show this error, and how it's shared among the steps is unknown.", "That check is of clean faces. Among spectators only two values were checked, water's binding among O on Ru and CO's barrier to burning among O on Rh (with 0.44 of a layer, against the measured 0.5), and the mean absolute error was 0.18 eV (20% of the mean size) in rev-vdW-DF2, 0.33 (37%) in r²SCAN+rVV10, 0.18 (21%) in optB88-vdW and 0.27 (30%) in RPBE. These are too few for a pass.", "A lower arrangement may exist. A fragment that is no step's reactant has seldom had such a start.", "Of 161 random states and tops on covered faces, a search twice as long from another seed found one lower by over 0.1 eV for 29 (18%), by 1.12 eV at most, and only a higher one for 25. It found one for 1 of the 2 that had none.", "In 14 random cases with no spin in the narrower cells, VASP's r²SCAN+rVV10 gave the saddles' heights over their two ends within 0.008 eV of this program's on average (1.0% of their mean size), and 0.04 eV at worst."], "outcome": "The top is a saddle that was converged on DFT's forces, with a negative curvature along its mode. DFT relaxations from its two sides gave the structures before and after it. Those could stop at 0.05 eV/Å, so either may be a shelf and no true minimum. The Al–I distance is already 3.43 Å in the minimum before this saddle, which is past what counts as a bond. ", "in_rev-vdW-DF2": {"apart": {"AlI3*": "Al to 4 Co; I to 3 Co (×2)"}, "along_the_path": {"before": {"eV_against_the_top_on_the_structures_mesh": -0.13, "parting_Al1–I2_Å": 3.43, "bonded": "Al to 4 Co; I to 3 Co (×2)"}, "top": {"eV_against_the_top_on_the_structures_mesh": 0.0, "parting_Al1–I2_Å": 4.08, "bonded": "Al to 3 Co; I to 3 Co (×2)"}, "after": {"eV_against_the_top_on_the_structures_mesh": -0.55, "parting_Al1–I2_Å": 4.96, "bonded": "Al to 4 Co; I to 3 Co; I to 4 Co"}}, "at_the_top": {"bonds_to_the_slab_Å": {"Al1–Co(l)": [2.23, 2.43, 2.93], "I2–Co(l)": [2.57, 2.59, 2.63], "I4–Co(l)": [2.54, 2.59, 2.69]}, "own_bonds_Å": {"Al1–I3": 2.5}, "bader_charge_e": 0.36, "bader_charges_e": {"Al1": 1.53, "I2": -0.24, "I3": -0.7, "I4": -0.24}, "work_function_eV": {"the_layer_alone": 5.24, "with_it": 4.85}, "moment_of_the_cell_μB": {"the_layer_alone": 33.8, "with_it": 31.98}, "wavenumbers_cm-1": "59i 26 28 60 65 68 70 96 117 120 163 442", "structure_Å": "Al1 0.00 0.00 3.83; I2 -1.26 3.87 4.05; I3 -0.29 0.02 6.31; I4 3.17 0.85 4.07; Co(l) 1.65 -0.08 2.05; Co(l) -0.89 -0.04 1.79; Co(l) 0.03 -2.27 1.98; Co(l) 0.08 4.64 1.97; Co(l) -1.65 2.25 2.01; Co(l) -2.55 4.71 1.98; Co(l) 4.23 -0.11 1.96; Co(l) 3.31 2.35 1.97"}}, "notes": ["Past the top further bonds part, to give AlI* + 2 I*, so the path doesn't end at the equation's products.", "Where a top lies below the reactants or the products, the barrier is only the rise to the higher of those."], "doubts": ["Some of these results are doubtful; see the notes after them."], "notes_on_the_results": {"doubts": ["AlI3* has a moment, but r²SCAN+rVV10 would make the whole slab a magnet. So that method ran without spin, and its energy includes rev-vdW-DF2's change with spin, of -4.53 eV.", "AlI3* has a moment in RPBE that differs from rev-vdW-DF2's by over 2 μB, so that energy may include the slab's own magnetism.", "AlI3* has a pose 0.29 eV lower in rev-vdW-DF2 that counts as broken, though its Al–I distance is only 3.43 Å, so its energy depends on where a bond is taken to end.", "In rev-vdW-DF2 4 of 6 starts of AlI3* didn't stay as they were. The lowest of those became AlI2* + I*, 0.47 eV below the given state, which may be short-lived.", "On PET-MAD 108 of 112 starts of AlI3* broke up, so it may split as it lands. Its state is only the lowest that stayed whole.", "In AlI3* one Al–I bond is 3.21 Å, against another's 2.53, so that ligand has nearly left.", "In AlI3* one Al–I bond is 3.20 Å, against another's 2.53, so that ligand has nearly left.", "The top has a moment, but r²SCAN+rVV10 would make the whole slab a magnet. So that method ran without spin, and its energy includes rev-vdW-DF2's change with spin, of -4.52 eV.", "The top has a moment in RPBE that differs from rev-vdW-DF2's by over 2 μB, so that energy may include the slab's own magnetism.", "The layer alone has a moment, but r²SCAN+rVV10 would make the whole slab a magnet. So that method ran without spin, and its energy includes rev-vdW-DF2's change with spin, of -5.00 eV.", "The layer alone has a moment in RPBE that differs from rev-vdW-DF2's by over 2 μB, so that energy may include the slab's own magnetism."]}, "run_times": ["a search for a fragment's layers with the learned potential PET-MAD (85 atoms): 2,120 s on 16 vCPUs (AMD EPYC).", "anneals by molecular dynamics, and relaxations with a learned potential, and not DFT (80 atoms): 112 s on one shared H100.", "relaxations with a learned potential, and not DFT (80 atoms): 1 s on one shared H100.", "rev-vdW-DF2 relaxation of a slab in our DFT code, 4 runs (80 atoms): 163 to 210 s each on 16 vCPUs (AMD EPYC).", "rev-vdW-DF2 single point on a slab in our DFT code, with a search for lower electronic states, 6 runs (80 to 84 atoms): 45 to 573 s each on 16 vCPUs (AMD EPYC, Intel Xeon).", "a search for a fragment's poses with the learned potential PET-MAD (84 atoms): 700 s on 16 vCPUs (AMD EPYC).", "a search for a step's saddles with the learned potential PET-MAD (84 atoms): 659 s on 16 vCPUs (AMD EPYC).", "rev-vdW-DF2 search for a saddle and its ends in our DFT code, with the learned potential PET-MAD choosing the steps, 3 runs (84 atoms): 657 to 5,986 s each on 16 vCPUs (AMD EPYC, Intel Xeon).", "r²SCAN+rVV10 single point on a slab in our DFT code, with a search for lower electronic states, 2 runs (80 to 84 atoms): 191 to 311 s each on 16 vCPUs (Intel Xeon).", "optB88-vdW single point on a slab in our DFT code, with a search for lower electronic states, 2 runs (80 to 84 atoms): 301 to 712 s each on 16 vCPUs (AMD EPYC, Intel Xeon).", "RPBE single point on a slab in our DFT code, with a search for lower electronic states, 2 runs (80 to 84 atoms): 169 to 220 s each on 16 vCPUs (AMD EPYC).", "rev-vdW-DF2 force constants of an adsorbate by finite differences in our DFT code (84 atoms): 766 s on 16 vCPUs (AMD EPYC)."]}